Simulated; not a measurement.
{"subject": "Diffusion of one In adatom on Fe(110)", "series": ["Adatoms on Fe(110), in which the adatom changes", "In adatoms on metals' bcc (110) faces, in which the substrate's metal changes"], "substrate": "The cell has Fe₆₄ and one adatom, in 9.91 × 9.91 Å at 109°, and is 21.6 Å high. It was cut from the bcc crystal (a = 2.861 Å in RPBE), with close-packed rows along x, and its lowest 32 atoms are held. In RPBE the slab's moments of over 0.3 μB are all parallel. The clean slab was relaxed in each semilocal method, also from one random shake, which found nothing lower by over 0.02 eV. No other reconstruction was tried, whatever the real face does.", "method": {"RPBE": "Plane-wave PAW in the DFT code, with a cutoff of 420 eV (the middle of a smooth one), 3 × 3 k-points centred on Γ, Gaussian smearing of 0.15 eV extrapolated to zero, and a dipole correction. Spin is collinear, with a free moment. Each site and saddle is converged to 0.03 eV/Å on DFT's own forces, and each saddle's DFT curvature along its path is negative or nearly zero, unless a doubt says otherwise. Forces had an SCF tolerance of 1e-6 eV an atom, which is looser than the default. Each energy had the default, and the program's search for lower electronic states. In a magnetic slab that search keeps the order of the slab's moments.", "r²SCAN+rVV10": "Converged in the same way at its own lattice constant (-0.2%), with a cutoff of 510 eV. Its points began at RPBE's, and it had no search of its own for other sites or paths.", "search": "The learned potential PET-OMat-S v1.0.0, corrected to this case's 9 RPBE points, proposed the structures. From 6 unlike places it found 1 site and traced 2 paths between sites, and 5 exchanges with one surface atom, of which DFT followed the lowest if it came within about 0.6 eV of the hops. Every energy here is DFT's, but which sites a saddle joins, and the stability of each point in other directions, rest on that corrected potential. An exchange that DFT didn't follow can still end far below the adatom's lowest site.", "left_out": "The energies have no zero-point or thermal part, and no spin–orbit coupling. The cell is neutral, and the surface has no defects but those named."}, "known_errors": ["Against 87 measured barriers on flat faces, mostly of metals, r²SCAN+rVV10's median error is 26% (0.08 eV), more often too high than too low, which misses our mark of 20%. Between cases that share an adatom or a substrate and differ by over 0.1 eV, it has the right order in 169 of 186 pairs, with a mean error of 47% of the mean difference. The measurements have errors too, and those of different laboratories sometimes differ severalfold. On the 67 that all three have, the median errors are 25% in r²SCAN+rVV10, 26% in PBEsol and 19% in RPBE.", "Against 26 measured adsorption energies of metal atoms, nearly all on metals, r²SCAN+rVV10's median error is 26% (0.53 eV; always guessing the measured median gives 15%), and it binds too strongly in 21. That misses our mark of 10%.", "A harder search from other starts, begun on another potential, was made for 24 random cases of this sort. It changed none of 31 barriers by over 0.03 eV, and 2 more had a value in only one of the searches. Rearranged structures are only met by chance, and it met one over 0.1 eV below the usual search's lowest in 1 of those cases. In one its lowest site was 1.6 eV (20%) higher.", "In 15 random cases on flat metals, two more layers with a finer k-mesh and more vacuum changed barriers by a mean of 0.01 eV (2% of their mean size) and at most 0.03 eV, and adsorption energies by a mean of 0.04 eV (1% or less of their mean size) and at most 0.14 eV. In 1 case the larger cell gave no barrier. In one more the two cells' lowest sites were unlike structures, 2.8 eV apart.", "In 11 random cases on flat metals, a wider cell changed barriers by a mean of 0.01 eV (3% of their mean size) and at most 0.07 eV, and adsorption energies by a mean of 0.04 eV (1% of their mean size) and at most 0.11 eV. In one more the two cells' lowest sites were unlike structures, 1.1 eV apart."], "meanings": "An adsorption energy is from the clean slab and the free atom, and is negative where the atom binds. A barrier for hopping is the highest saddle on the lowest route that was found from the adatom's lowest site to a copy of it, less that site's energy. A structure counts as rearranged, and not as a site, if an atom of the slab has left its place, or if the adatom lies over 2 Å below where it would touch the slab from above (by covalent radii).", "energies_eV": {"barrier for hopping, in the easiest direction": {"RPBE": 0.068, "r²SCAN+rVV10": 0.09}, "adsorption energy": {"RPBE": -2.689, "r²SCAN+rVV10": -3.443}}, "rates_per_second": {"about": "At 25, 100, 250 and 400 °C, for crossing one copy of that saddle from the site that its barrier counts from, by transition-state theory with no tunnelling or recrossing. Every method takes RPBE's prefactors, which treat the adatom alone, on a held slab, as a quantum harmonic oscillator. The prefactors haven't been checked against measurements, and an error of 0.1 eV in a barrier changes a rate 49-fold at 25 °C and 5.6-fold at 400 °C.", "hopping, in the easiest direction": {"prefactor": "8.3e11, 8.3e11, 8.3e11, 8.3e11 (from vibrations of 0.7, 1.4 and 2.9 THz at the site, and 1.1 and 2.9 THz across the saddle)", "RPBE": "5.9e10, 1.0e11, 1.8e11, 2.6e11", "r²SCAN+rVV10": "2.5e10, 5.1e10, 1.1e11, 1.8e11"}}, "routes_in_RPBE": {"barrier for hopping, in the easiest direction": "Routes of this height span the whole plane. On the corrected potential one of them has 1 move, of 2.5 Å, and advances by (-0.8, 2.3) Å."}, "sites_and_saddles_in_RPBE": {"lowest site": {"place": "a long bridge (the lattice's own site)", "nearest_neighbours_A": "2 Fe at 2.72, 2 Fe at 2.99", "height_over_the_clean_slab's_outermost_atom_A": 2.24, "most_displaced_atom_of_the_slab": "Fe, by 0.06 Å", "adatom's_Bader_charge_e": 0.25, "adatom's_Hirshfeld_moment_muB_along_the_top_layer's": -0.02, "change_in_the_work_function_eV": -0.31, "atoms_around_the_adatom_A": "In 0.00 0.00 0.00; Fe 0.84 1.19 -2.30; Fe -0.84 -1.19 -2.30; Fe -1.62 1.15 -2.24; Fe 1.62 -1.15 -2.24; Fe 3.30 1.17 -2.22; Fe 0.00 3.51 -2.22; Fe -3.31 -1.17 -2.22; Fe 0.00 -3.51 -2.22"}, "saddle of the hop": {"energy_over_the_lowest_site_eV": 0.068, "place": "a short bridge", "nearest_neighbours_A": "1 Fe at 2.70, 1 Fe at 2.71", "height_over_the_clean_slab's_outermost_atom_A": 2.34, "most_displaced_atom_of_the_slab": "Fe, by 0.06 Å", "adatom's_Bader_charge_e": 0.27, "adatom's_Hirshfeld_moment_muB_along_the_top_layer's": -0.01, "change_in_the_work_function_eV": -0.34, "adatom's_rough_share_of_the_motion_along_the_path": 0.99, "atoms_around_the_adatom_A": "In 0.00 0.00 0.00; Fe -1.24 0.01 -2.40; Fe 1.25 -0.01 -2.40; Fe -0.40 -2.31 -2.31; Fe 0.41 2.31 -2.31; Fe -2.06 2.33 -2.33; Fe 2.07 -2.33 -2.33"}}, "clean_surface": {"work_function_eV": {"RPBE": 4.62, "r²SCAN+rVV10": 4.99}, "top_layer's_d_band_centre_from_the_Fermi_level_eV": {"RPBE": {"Fe": -0.7}}, "largest_Hirshfeld_moment_of_an_atom_muB": {"RPBE": 2.73, "r²SCAN+rVV10": 2.88}}, "free_atom": {"moment_muB": {"RPBE": 1.0, "r²SCAN+rVV10": 1.0}}, "run_times": ["r²SCAN+rVV10 relaxation of a bulk metal in the DFT code (1 atoms): 10 s on 8 vCPUs (AMD EPYC).", "r²SCAN+rVV10 relaxation of a clean slab (64 atoms): 313 s on 16 vCPUs (AMD EPYC).", "RPBE relaxation of a bulk metal in the DFT code (1 atoms): 7 s on 8 vCPUs (AMD EPYC).", "RPBE relaxation of a clean slab, 2 runs (64 atoms): 170 to 349 s each on 16 vCPUs (Intel Xeon).", "search for sites and paths on the learned potential PET-OMat-S v1.0.0 (65 atoms): 132 s on 8 vCPUs (AMD EPYC).", "RPBE single points that steer the search in the DFT code, 2 runs (65 atoms): 14 to 19 s each on one H100.", "search for sites and paths on the learned potential PET-OMat-S v1.0.0, corrected to the DFT points so far, 2 runs (65 atoms): 154 to 194 s each on 8 vCPUs (AMD EPYC, Intel Xeon).", "RPBE points that settle a minimum, and its search for lower states, in the DFT code (65 atoms): 34 s on one H100.", "RPBE points that settle a saddle, and its search for lower states, in the DFT code (65 atoms): 33 s on one H100.", "RPBE single point of a clean slab, with the search for lower states, in the DFT code (64 atoms): 142 s on 16 vCPUs (AMD EPYC).", "RPBE states of a free atom in the DFT code (1 atoms): 86 s on 8 vCPUs (AMD EPYC).", "RPBE single points for the adatom's vibrations in the DFT code, 2 runs (65 atoms): 22 to 24 s each on one H100.", "r²SCAN+rVV10 single point of a clean slab, with the search for lower states, in the DFT code (64 atoms): 958 s on 16 vCPUs (Intel Xeon).", "r²SCAN+rVV10 states of a free atom in the DFT code (1 atoms): 201 s on 8 vCPUs (AMD EPYC).", "r²SCAN+rVV10 points that settle a minimum, and its search for lower states, in the DFT code (65 atoms): 66 s on one H100.", "r²SCAN+rVV10 points that settle a saddle, and its search for lower states, in the DFT code (65 atoms): 59 s on one H100."]}